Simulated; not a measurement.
{"formula": "VCr2Ir5", "space_group": "Immm", "property": "Mössbauer parameters", "of": {"nucleus": "193Ir"}, "method": {"name": "r²SCAN", "program": "dft", "known_error": "These runs use the DFT code's usual PAW data, as the ground state did."}, "notes": ["The hyperfine field rests on the calculated magnetic order, leaves out its orbital and dipolar parts, which can be as large, and isn't given as a value. It has hardly been tested at this nucleus, and may be several times off.", "Spin–orbit coupling is left out, which can move the gradients at and beside Ir. In our tests it moved some heavy elements' by next to nothing, and Bi's in Bi₂Se₃ by over half.", "The gradients are those of the magnetic state, whose order, uneven filling of the orbitals or slight distortion can give a site a gradient or an asymmetry that the structure's symmetry forbids.", "The remaining notes are on the crystal's structure and ground state.", "r²SCAN puts the magnetic metals Cr, Fe and Co too low in energy beside many of their compounds, so one that has been made can seem unstable, most of all where that element is among its competing phases.", "r²SCAN can give a metal moments that are too large, or that the real one lacks, and can choose the wrong order."], "structure": {"cell": {"a": 5.41, "b": 5.426, "c": 7.484}, "sites": [["V", "2a", 0, 0, 0], ["Cr", "2c", 0.5, 0.5, 0], ["Cr", "2d", 0.5, 0, 0.5], ["Ir", "2b", 0, 0.5, 0.5], ["Ir", "8k", 0.25, 0.25, 0.25]], "relaxed_in": "r²SCAN", "starting_structure": "a calculated one from the Alexandria database"}, "values": {"sites": {"Ir1": {"isomer_shift_mm_per_s": 0.76, "quadrupole_splitting_mm_per_s": -0.91, "Vzz_1e21_V_per_m2": -5.38, "asymmetry": 0.77, "Vzz_axis": "along c", "contact_hyperfine_field_T": null}, "Ir2": {"isomer_shift_mm_per_s": 0.91, "quadrupole_splitting_mm_per_s": 0.96, "Vzz_1e21_V_per_m2": 5.87, "asymmetry": 0.62, "Vzz_axis": "at 37° to its shortest bond (to Cr)", "contact_hyperfine_field_T": null}}, "mean_isomer_shift_mm_per_s": 0.88}, "ground_state": {"method": "r²SCAN", "program": "dft", "energy_above_hull_meV_per_atom": 32, "magnetic_order": "ferrimagnetic"}, "notes_on_the_results": {"notes": ["The parameters are for atoms at rest. Velocities are for the γ ray of 73 keV. The splitting has the sign of eQVzz, for the ground level's tabulated quadrupole moment Q of +751 mb (Stone, IAEA, INDC(NDS)-0833, 2021). A site's number counts its element's sites in the structure's order.", "At Ir1 the calculation gives a contact hyperfine field of +36.1 T, counted as positive along the crystal's net spin moment.", "At Ir2 the calculation gives a contact hyperfine field of +4.9 T, counted as positive along the crystal's net spin moment.", "By Löwdin's projections in the DFT code, Ir1's d orbitals hold 7.87 electrons, and dxy + dx²−y² − (dxz + dyz)/2 − dz² is +0.04, with z along the axis of Vzz; Ir2's d orbitals hold 7.92 electrons, and dxy + dx²−y² − (dxz + dyz)/2 − dz² is −0.06, with z along the axis of Vzz. These counts move charge from anions to cations, so they compare only between sites with like neighbours, and to about 0.03 electron. A positive imbalance makes Vzz more positive, but uneven p orbitals, which aren't counted, often outweigh it.", "The isomer shift is against Ir metal, from the density at the nucleus by a straight line that is fitted to the measured shifts of 7 sites. So few sites make the known error itself unsure, and five of them are complex ions, which we calculated in salts of our own choice."]}, "run_times": {"this_property": ["r²SCAN single point with electric field gradients (8 atoms, 15×15×15 k-mesh, spin-polarised): 61 s on 16 vCPUs (Intel Xeon).", "r²SCAN single point with electric field gradients on a coarser k-mesh as a check (8 atoms, 12×12×12 k-mesh, spin-polarised): 81 s on 16 vCPUs (Intel Xeon).", "r²SCAN single point (8 atoms, 9×9×9 k-mesh, spin-polarised): 51 s on 16 vCPUs (Intel Xeon).", "Together these used 51 vCPU-minutes."]}}